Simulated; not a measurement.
{"formula": "Ba2BeP2", "space_group": "Ibam", "property": "relaxed structure and formation energy", "method": {"name": "r²SCAN+rVV10", "program": "dft"}, "notes": ["A learned potential took the relaxation's first steps, and DFT finished it. No distortion of lower symmetry was looked for, except any that an order of spins or orbitals brings, so the crystal may be unstable against one.", "The hull is built from a list of measured and predicted phases of these elements, in the same method. Most of those were relaxed by a learned potential and then loosely by DFT, which in a few left the potential's cell as it was.", "The formation energy is relative to bcc Ba, hcp Be and black P (measured enthalpies usually start from red P or else from white P, which lies higher).", "Our list of phases has no other structure of this formula, so none was compared."], "caution": "Some of these results are doubtful; see the notes after them.", "values": {"formation_energy_eV_per_atom": -1.079, "energy_above_hull_meV_per_atom": 0, "cohesive_energy_eV_per_atom": 4.17, "band_gap_eV": 0.7, "gap_is_direct": false, "least_direct_gap_eV": 0.77, "density_g_per_cm3": 4.34, "volume_Å3_per_atom": 26.44, "magnetic_order": "none", "dimensions_of_bonding": 3, "is_polar": false, "nearest_neighbours_Å": {"Be–P": 2.33, "Ba–Be": 3.12}, "neighbours": {"Ba": "2 Be at 3.12 Å, 6 P at 3.19 to 3.46 Å and 2 Ba at 4.01 Å", "Be": "4 P at 2.33 Å, 2 Be at 3.05 Å and 4 Ba at 3.12 Å [BeP₄ tetrahedron, angles 98 to 117°]", "P": "2 Be at 2.33 Å (82° apart) and 6 Ba at 3.19 to 3.46 Å"}, "lowest_mixture_of_other_formulas": [{"formula": "Ba3P2", "space_group": "I-42d", "share_of_atoms": 0.5, "formation_energy_eV_per_atom": -1.259, "structure_is_from": "the Materials Project"}, {"formula": "BaBe2P2", "space_group": "I4/mmm", "share_of_atoms": 0.5, "formation_energy_eV_per_atom": -0.879, "structure_is_by_analogy": true}], "energy_above_that_mixture_meV_per_atom": -10}, "structure": {"cell": {"a": 6.646, "b": 13.024, "c": 6.109}, "sites": [["Ba", "8j", 0.1952, 0.3609, 0], ["Be", "4a", 0, 0, 0.25], ["P", "8j", 0.1818, 0.0976, 0]], "relaxed_in": "r²SCAN+rVV10", "before_relaxation": {"source": "a calculated one, made by putting other elements into a structure from the Materials Project or the Crystallography Open Database and relaxing it with the learned potential PET-OMat", "space_group": "Ibam", "cell": {"a": 6.707, "b": 13.202, "c": 6.14}, "sites": [["Ba", "8j", 0.2, 0.3616, 0], ["Be", "4a", 0, 0, 0.25], ["P", "8j", 0.1795, 0.0966, 0]]}}, "notes_on_the_results": {"notes": ["With a gap as narrow as this crystal's, r²SCAN+rVV10 can put the wrong valley lowest, as it does in Ge.", "Through its 6 P, Ba shares faces with 2 Be, edges with 12 Ba, and corners with 6 Ba (Ba–P–Ba 144 to 164°) and 6 Be. Through its 4 P, Be shares faces with 4 Ba, edges with 2 Be, and corners with 12 Ba.", "The relaxed crystal is itself among the listed phases, one from our own calculations.", "No moments survive from a start with parallel spins.", "The band gap is indirect, from the zone-boundary point k = (0.5, 0.5, 0) to the zone-boundary point k = (0, 1, 0). The least direct gap lies at the zone-boundary point k = (0, 1, 0). Here k is in the reciprocal axes of the conventional cell.", "At its size, the gap in r²SCAN+rVV10 is typically 20 to 40% too narrow, by our tests, and can be under half the real one."], "on_the_method": {"known_error": "On compounds with a large volume per atom in our tests, it missed measured formation enthalpies by 0.06 eV per atom and volumes by 1.7% on average. Its competing phases and elements may have used any of our builds. Put on one zero, their energies agreed within 0.13 meV per atom in nine of ten, but about one magnetic run in fifty ended in another state."}}, "run_times": {"relaxation_and_ground_state": ["r²SCAN+rVV10 single point, 2 runs (10 atoms): 9 s (32 k-points, spin-polarised) and 9 s (147 k-points) on 4 vCPUs (AMD EPYC).", "r²SCAN+rVV10 relaxation (10 atoms, 75 k-points, 5 steps): 6 s on 16 vCPUs (AMD EPYC).", "r²SCAN+rVV10 single point with band energies (10 atoms, 96 k-points, bands at 97 k-points): 27 s on 16 vCPUs (Intel Xeon).", "r²SCAN+rVV10 single point with band energies (10 atoms, 96 k-points, bands at 11 k-points): 10 s on 4 vCPUs (AMD EPYC).", "Together these used 11 vCPU-minutes."]}}